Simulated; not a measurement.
{"formula": "C4H5AgN4S2", "space_group": "P-1", "property": "Seebeck coefficient against doping and temperature", "of": {"carriers": "holes"}, "method": {"name": "Boltzmann equation at a constant relaxation time, on HSE06's bands with spin–orbit coupling, as our own script fitted them to its levels and r²SCAN's", "program": "The DFT code and BoltzTraP2 26.3.1", "known_error": "In our only tests with gaps over 1 eV in r²SCAN, on three oxides and TiCoSb, whose gaps reach 2.2 eV, it fell short of all 14 measured coefficients, typically by a third."}, "notes": ["BoltzTraP2 interpolated the bands from 123 k-points that symmetry leaves distinct, and misses further points near the edges by about 1 meV.", "Each mass is that of one parabolic band with as many holes and the same conductivity or Seebeck coefficient.", "The values without an axis are for grains of all orientations side by side. In so low a symmetry the axes are the conductivity's principal ones, which are found anew at each doping and temperature.", "While one sign of carrier conducts, the coefficient depends on how the relaxation time changes with energy, and not on its length. The second set of values has scattering in proportion to the density of states, which in doped crystals missed measurements by more, nearly always falling short, and sometimes had the wrong sign.", "The highest power factor is sought among the dopings of 10¹⁷ to 10²¹ per cm³ that give the coefficient the carriers' own sign, and leave the Fermi level within 0.5 eV of the gap.", "Doping only moves the Fermi level in the static crystal's bands, which is crude at 10²¹ per cm³. Phonon drag and polarons are left out, and whether the crystal can be so doped or so heated isn't calculated.", "The remaining notes are on the crystal's structure and ground state.", "r²SCAN+rVV10 puts Cu's and Ag's filled d levels too high, so such a compound's gap is typically 0.6 to 1.1 eV too narrow, and can close."], "caution": "The crystal's structure or ground state is in some doubt; see the notes after the results.", "values": {"net_doping_per_cm3": [1e+18, 1e+19, 1e+20, 1e+21], "seebeck_coefficient_microvolt_per_K": {"300 K": [675, 477, 279, 86], "600 K": [715, 516, 317, 109], "900 K": [733, 534, 335, 127]}, "seebeck_coefficient_with_scattering_by_density_of_states_microvolt_per_K": {"300 K": [640, 441, 244, 52], "600 K": [693, 494, 295, 91], "900 K": [719, 520, 321, 117]}, "seebeck_coefficient_by_axis_microvolt_per_K": {"best conducting": {"300 K": [671, 473, 274, 78], "600 K": [709, 510, 311, 101], "900 K": [721, 523, 323, 111]}, "second": {"300 K": [669, 471, 273, 83], "600 K": [713, 514, 315, 112], "900 K": [732, 534, 335, 135]}, "third": {"300 K": [740, 542, 346, 142], "600 K": [757, 559, 358, 140], "900 K": [787, 588, 389, 180]}}, "conductivity_over_relaxation_time_1e18_per_ohm_m_s": {"300 K": [0.0057, 0.057, 0.55, 4.1], "600 K": [0.0034, 0.034, 0.33, 2.6], "900 K": [0.0024, 0.023, 0.23, 1.9]}, "conductivity_over_relaxation_time_by_axis_1e18_per_ohm_m_s": {"best conducting": {"300 K": [0.011, 0.11, 1.1, 7.9], "600 K": [0.0065, 0.065, 0.63, 4.8], "900 K": [0.0043, 0.043, 0.42, 3.3]}, "second": {"300 K": [0.0045, 0.045, 0.44, 3.1], "600 K": [0.0026, 0.026, 0.25, 2.0], "900 K": [0.0018, 0.018, 0.18, 1.4]}, "third": {"300 K": [0.0011, 0.011, 0.12, 1.3], "600 K": [0.0011, 0.011, 0.11, 0.97], "900 K": [0.00091, 0.0091, 0.09, 0.8]}}, "fermi_level_below_the_valence_band_top_eV": {"300 K": [-0.15, -0.09, -0.03, 0.05], "600 K": [-0.36, -0.24, -0.12, 0.02], "900 K": [-0.57, -0.39, -0.21, -0.01]}, "conductivity_mass_in_electron_masses": {"300 K": [5.0, 5.0, 5.1, 6.9], "600 K": [8.3, 8.3, 8.5, 11], "900 K": [12, 12, 12, 15]}, "seebeck_mass_in_electron_masses": {"300 K": [4.1, 4.1, 4.0, 3.0], "600 K": [2.8, 2.8, 2.7, 2.0], "900 K": [2.1, 2.1, 2.1, 1.6]}, "highest_power_factor_over_relaxation_time_1e10_W_per_m_K2_s": {"300 K": 5.3, "600 K": 4.6, "900 K": 3.9}, "doping_at_that_power_factor_per_cm3": {"300 K": 3e+20, "600 K": 4e+20, "900 K": 4e+20}, "seebeck_coefficient_at_that_power_factor_microvolt_per_K": {"300 K": 188, "600 K": 199, "900 K": 202}, "gap_of_these_bands_eV": 4.12}, "structure": {"cell": {"a": 7.574, "b": 7.357, "c": 7.813, "alpha": 80.87, "beta": 83.92, "gamma": 65.53}, "sites": [["Ag", "2i", 0.0693, 0.4032, 0.3428], ["C", "2i", 0.1867, 0.7992, 0.3857], ["C", "2i", 0.2102, 0.9771, 0.0893], ["C", "2i", 0.2555, 0.4715, 0.9644], ["C", "2i", 0.4505, 0.8555, 0.3256], ["N", "2i", 0.1803, 0.549, 0.8321], ["N", "2i", 0.2805, 0.8819, 0.2602], ["N", "2i", 0.3077, 0.7244, 0.5165], ["N", "2i", 0.471, 0.7597, 0.4823], ["H", "2i", 0.0683, 0.1005, 0.1019], ["H", "2i", 0.2024, 0.8659, 0.0169], ["H", "2i", 0.2807, 0.6555, 0.6354], ["H", "2i", 0.3118, 1.0373, 0.0235], ["H", "2i", 0.4468, 0.0903, 0.7445], ["S", "2i", 0.0369, 0.199, 0.626], ["S", "2i", 0.3646, 0.3664, 0.1462]], "relaxed_in": "r²SCAN+rVV10", "starting_structure": "a measured one from the Crystallography Open Database"}, "ground_state": {"method": "r²SCAN+rVV10", "program": "dft", "energy_above_hull_meV_per_atom": 205, "magnetic_order": "none"}, "notes_on_the_results": {"notes": ["The bands are r²SCAN's, corrected by a fit to HSE06's own levels at 37 k-points. Near the edges the fit misses a point that is left out of it by about 2 meV, on average.", "The bands have a gap of 4.12 eV, against a gap of 3.29 eV in r²SCAN with spin–orbit coupling.", "Within 0.3 eV of their top, the valence bands have maxima at the zone-boundary point k = (0.5, 0.5, 0) (one valley). Here k is in the reciprocal axes of the conventional cell. Valleys with a barrier of under 15 meV between them count as one.", "The remaining notes are on the crystal's structure and ground state.", "The crystal's relaxation moved far from the starting structure.", "Its volume ends 8% smaller and its cell's c ends 7% shorter than in the measured structure from which it began. The calculation leaves out thermal and zero-point expansion."]}, "run_times": {"this_property": ["r²SCAN single point, 2 runs (32 atoms): 6 s (3×3×3 k-mesh) and 14 s (120 k-points) on 16 vCPUs (AMD EPYC).", "r²SCAN single point with band energies, 3 runs (32 atoms, 3×3×3 k-mesh): from 9 s (bands at 30 k-points) to 18 s (bands at 126 k-points) on 16 vCPUs (AMD EPYC), summing to 41 s.", "r²SCAN+SOC single point with band energies, 4 runs (32 atoms, 3×3×3 k-mesh): from 16 s (bands at 7 k-points) to 91 s (bands at 61 k-points) on 16 vCPUs, summing to 3.1 min.", "Gaussian-process model of a hybrid's correction to the bands, 3 runs: 1 to 2 s each on 4 vCPUs (AMD EPYC), summing to 5 s.", "HSE06+SOC single point with band energies, 2 runs (32 atoms, 12 k-points, light settings): 2.0 min (bands at 12 k-points) and 2.8 min (bands at 18 k-points) on 32 vCPUs (Intel Xeon).", "BoltzTraP2, band interpolation and Boltzmann transport (32 atoms, 12 bands, 123 irreducible k-points): 4 s on 4 vCPUs (AMD EPYC).", "BoltzTraP2, band interpolation and search for valleys (32 atoms, 12 bands, 123 irreducible k-points): 2 s on 4 vCPUs (AMD EPYC).", "Together these used 3.7 vCPU-hours."]}}